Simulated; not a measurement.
{"formula": "PrCuSn", "space_group": "P6_3/mmc", "property": "Mössbauer parameters", "of": {"nucleus": "119Sn"}, "method": {"name": "r²SCAN", "program": "our DFT code", "known_error": "In our tests its isomer shifts missed 27 measured ones by 0.12 mm/s on average, and its splittings were typically a quarter off, and too large for tin(II)."}, "notes": ["The parameters are for atoms at rest. Velocities are for the γ ray of 23.87 keV. The splitting has the sign of eQVzz, for the excited level's tabulated quadrupole moment Q of −132 mb (Stone, IAEA, INDC(NDS)-0833, 2021).", "The isomer shift is against CaSnO₃ or SnO₂, from the density at the nucleus by a straight line that is fitted to the measured shifts of 27 sites. How well it ranks similar crystals hasn't been tested. Any hyperfine field from the 4f moments of Pr is left out.", "Spin–orbit coupling is left out, which can move the gradients at and beside Sn. In our tests it moved some heavy elements' by next to nothing, and Bi's in Bi₂Se₃ by over half.", "The remaining notes are on the crystal's structure and ground state.", "Pr is calculated as trivalent, with its 4f electrons held in the core, so their moment and levels are left out. Its PAW file is pslibrary's, regenerated with an added f projector that was set by agreement with VASP.", "The ground state's values with spin–orbit coupling are our DFT code's without it, plus the changes that VASP finds in r²SCAN, since our DFT code can't add it with our PAW files that hold 4f electrons in the core."], "values": {"sites": {"Sn": {"isomer_shift_mm_per_s": 1.69, "quadrupole_splitting_mm_per_s": 0.01, "Vzz_1e21_V_per_m2": -0.178, "asymmetry": 0, "Vzz_axis": "along c"}}}, "structure": {"cell": {"a": 4.532, "c": 8.159}, "sites": [["Pr", "2a", 0, 0, 0], ["Cu", "2c", "1/3", "2/3", 0.25], ["Sn", "2d", "1/3", "2/3", 0.75]], "relaxed_in": "r²SCAN", "starting_structure": "a calculated one from the Materials Project"}, "ground_state": {"method": "r²SCAN", "program": "our DFT code", "energy_above_hull_meV_per_atom": 0, "magnetic_order_without_4f_moments": "none"}, "notes_on_the_results": {"notes": ["By Löwdin's projections, Sn's valence shell holds 1.40 s and 3.45 p electrons, of which the p orbital along the axis of Vzz holds 1.18 electrons, and the two across it 1.14 each on average. These counts move charge from anions to cations, so they compare only between sites with like neighbours, and to about 0.03 electron. In our tests an imbalance of under 0.2 electron followed the gradient poorly. In a few test crystals an s electron was worth about +3.6 mm/s of shift, and a p electron −0.4."]}, "run_times": {"this_property": ["Our DFT code, r²SCAN single point with electric field gradients, 2 runs (6 atoms): 18 s (1,568 k-points) and 34 s (3,240 k-points) on 4 vCPUs (AMD EPYC).", "Our DFT code, r²SCAN single point (6 atoms, 726 k-points): 16 s on 4 vCPUs (AMD EPYC).", "Together these used 4.5 vCPU-minutes."]}}